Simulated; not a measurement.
{"property": "XPS core-level shifts at a defect", "host": "monoclinic HfO₂", "formula": "HfO2", "space_group": "P2_1/c", "defect": "Sc on a site of Hf next to a vacancy of O", "symbol": "Sc_Hf–v_O(+1)", "charge": 1, "series": ["Core-level shifts of Sc in monoclinic HfO₂", "Core-level shifts of the host's atoms around a guest on a site of Hf next to a vacancy of O in monoclinic HfO₂"], "method": "Every value is calculated by DFT, and not measured, in the plane-wave PAW program VASP 6.6.1. The cell has 144 sites, on a lattice from r²SCAN in our DFT code, with one mean-value k-point, a cutoff of 410 eV and the PAW files Hf_sv_GW, O and Sc_sv. The start is the lowest state of this charge in an earlier search of many sites, shapes and spins, in r²SCAN and HSE06. Its relaxation is in the meta-GGA r²SCAN, as a closed shell. That state's bonds, charges and core levels are used to choose at most three atoms, within 5.5 Å of the defect. On that structure, r²SCAN, the screened hybrid HSE06 and the GGA PBEsol give each one's binding energy as the difference of two total energies (ΔSCF), without and with a whole core hole. Its electron leaves the cell, the valence electrons relax, and the atoms and the other core electrons are held. The hole has no spin, and there is no spin–orbit coupling. Such an energy holds a constant of the PAW file, so only its shift is given, from a reference in the same supercell. Our own code aligns each cell with the perfect one by its far atoms' core levels, and takes out the potential of a charged defect's images, as Kumagai and Oba's point charges (Phys. Rev. B 89, 195205) in the crystal's calculated static permittivity. Bader charges are from critic2, with the smooth valence density summed in the whole density's basins, so they can differ from all-electron ones. The warm-ups start from neutral atoms' density, which in a charged cell draws a harmless warning from VASP's mixer (BRMIX).", "definitions": "A positive shift is to a higher binding energy. It's that between two peaks of one sample, with one Fermi level, in the limit of few defects. A defect that moves the Fermi level also moves all the peaks together, which isn't counted. A charged defect's own potential is counted, with no screening by free carriers or by a nearby defect of the other sign. The initial-state part is from the Kohn–Sham core level in the ground state, and the screening part is the rest, which is negative where the electrons screen the hole better than at the reference. The final state is the one that an SCF with a closed shell reached, and there are no satellites, widths or intensities. Few atoms lie beside a dilute defect, so a shift doesn't show that its peak could be seen. A small v is a vacancy.", "lab_check": "This method missed its lab check, whose mark was a mean miss of 25%. On 36 shifts of a host's atom with one or two known bonds changed, r²SCAN's mean miss was 0.63 eV, or 56% of the measured shifts' mean size (59% in HSE06 and 52% in PBEsol). Of the 34 that were measured at 0.3 eV or more, it gave 33 the right sign and 1 almost no shift, but it gave the smaller shift of Si–H in silicon the wrong sign. All are lines of O, C, Si, Ge or As, so no metal's line was checked, and none was measured at a lone defect in a bulk crystal. They are of the same bond at a surface, at an interface or in a film, where its strain, screening and charge differ. Our shift was too large in 13 of the 14 where our defect was charged (mostly O–H), and too small in 15 of the 22 where it was neutral. On 6 shifts between two forms of a guest, mostly in heavily doped or implanted samples, r²SCAN's mean miss was 2.55 eV (89%), with every sign right. Most of that miss is from two shifts in SiO₂ between forms of opposite charge, which it made about 2.5 times too large.", "known_error": "In our tests in r²SCAN, a cell about twice as large moved 35 shifts at 16 charged defects by a mean 0.02 eV (1.5% of their mean size) and at most 0.08, and 12 shifts at 6 neutral ones by a mean 0.04 eV (6%) and at most 0.15, at a deep defect in silicon. A cutoff of 600 eV with harder PAW files for the light elements moved 20 shifts by a mean 0.01 eV (0.7%). Like atoms' core levels in the perfect cells differ by up to 0.04 eV, and mostly by under 0.01, so a shift of under 0.1 eV means little. Searching 61 defects again, with three times the random moves, found a lower state at 7 of their 183 stable charges (4%).", "notes": ["In our tests on a few gas molecules, this PAW file for Hf, with its frozen core, made Hf 4f shifts from the HfO₂ molecule's line about 0.3 eV (19%) larger than all-electron ΔSCF's in PySCF."], "lines": [{"line": "Sc 2p", "atom": "Sc1", "which": "the defect's own Sc", "neighbours_in_r²SCAN": "6 O at 2.05 to 2.24 Å", "Bader_charge_in_r²SCAN_e": 2.08, "against": "the line of Sc_Hf(-1) in the same crystal", "shift_eV": {"r²SCAN": 0.52, "HSE06": 0.54, "PBEsol": 0.51}, "agreement_between_methods": "The three methods agree on the sign. They span 0.03 eV, or 6% of their mean size.", "parts_in_r²SCAN_eV": {"initial_state": 0.56, "screening": -0.04}, "alignment_and_images_included_in_r²SCAN_eV": 0.33, "reference_sites_in_r²SCAN": [{"neighbours": "7 O at 2.06 to 2.32 Å", "Bader_charge_e": 2.11}]}, {"line": "O 1s", "atom": "O5", "which": "the O whose bonds the defect changes most, or one of several such, which is on or near a site of its own, 2.1 Å from the nearest part of the defect", "neighbours_in_r²SCAN": "2 Hf at 2.00 to 2.10 Å and 1 Sc at 2.14 Å", "Bader_charge_in_r²SCAN_e": -1.31, "against": "the line of O on the same kind of site in the perfect crystal", "shift_eV": {"r²SCAN": 0.2, "HSE06": 0.21, "PBEsol": 0.19}, "shift_from_the_mean_line_of_all_its_sites_eV": {"r²SCAN": -0.04, "HSE06": -0.05, "PBEsol": -0.05}, "agreement_between_methods": "The three methods agree on the sign. They span 0.02 eV, or 10% of their mean size.", "parts_in_r²SCAN_eV": {"initial_state": 0.29, "screening": -0.09}, "alignment_and_images_included_in_r²SCAN_eV": 0.08, "reference_sites_in_r²SCAN": [{"share": 0.5, "neighbours": "4 Hf at 2.14 to 2.25 Å", "Bader_charge_e": -1.35, "shift_from_the_mean_eV": 0.24}, {"is_this_atom's": true, "share": 0.5, "neighbours": "3 Hf at 2.04 to 2.14 Å", "Bader_charge_e": -1.29, "shift_from_the_mean_eV": -0.24}]}, {"line": "Hf 4f", "atom": "Hf9", "which": "the Hf whose bonds the defect changes most, or one of several such, which is on or near a site of its own, 2.3 Å from the nearest part of the defect", "neighbours_in_r²SCAN": "6 O at 2.02 to 2.15 Å", "Bader_charge_in_r²SCAN_e": 2.61, "against": "the line of Hf in the perfect crystal", "shift_eV": {"r²SCAN": 0.41, "HSE06": 0.43, "PBEsol": 0.4}, "agreement_between_methods": "The three methods agree on the sign. They span 0.03 eV, or 7% of their mean size.", "parts_in_r²SCAN_eV": {"initial_state": 0.38, "screening": 0.03}, "alignment_and_images_included_in_r²SCAN_eV": 0.07, "reference_sites_in_r²SCAN": [{"neighbours": "7 O at 2.04 to 2.25 Å", "Bader_charge_e": 2.65}]}], "structure_in_r²SCAN": {"shape": "One Sc lies on a 7-fold site of Hf, with 6 O at 2.05 to 2.24 Å. A 3-fold site of O is empty, 2.27 Å from the Sc. The empty site of O is of kind 2 of 2, which has 3 Hf at 2.04 to 2.14 Å in the perfect crystal.", "largest_force_eV_per_Å": 0.03, "triplet_above_the_closed_shell_at_this_structure_and_k_point_eV": 4.2, "nearest_and_most_shifted_atoms": {"columns": "atom, x, y and z (Å from the defect's middle), Bader charge (e), and initial-state shift (eV; Hf 4f, O 1s and Sc 2p) from its own site in the perfect crystal, or for one of the defect's own atoms from its reference", "rows": ["Sc1 -0.963 0.584 -0.156 +2.08 +0.56", "O2 0.443 1.899 -0.871 -1.30 -0.01", "O3 -2.390 1.654 0.884 -1.34 +0.12", "O4 -1.438 -0.961 -1.536 -1.35 +0.01", "O5 0.010 1.085 1.678 -1.31 +0.29", "O6 2.905 -1.018 0.949 -1.38 +0.76", "O7 -1.962 1.585 -1.773 -1.34 +0.07", "O8 -1.850 -1.061 1.081 -1.35 +0.02", "Hf9 2.253 -2.263 -0.651 +2.61 +0.38", "Hf10 1.714 0.173 2.195 +2.61 +0.26", "O11 1.319 -1.291 -2.253 -1.31 +0.47", "O12 0.401 -3.063 -0.729 -1.31 +0.40", "O13 0.541 -1.422 2.711 -1.31 +0.23", "O14 2.747 1.613 0.884 -1.36 +0.22", "Hf15 -2.996 3.104 -0.553 +2.65 +0.03", "O16 3.745 -1.005 -1.556 -1.36 +0.19", "Hf17 -1.182 2.626 2.473 +2.66 +0.29", "O18 2.371 1.560 3.519 -1.33 +0.44", "Hf19 3.903 -2.548 2.499 +2.65 +0.45", "O20 3.223 -3.655 -1.765 -1.33 +0.64"]}, "references": {"Sc_Hf(-1)": "One Sc lies on a 7-fold site of Hf, with 7 O at 2.06 to 2.32 Å."}, "primitive_cell_Å": ["5.1136 0.0000 -0.0068", "0.0000 5.1816 0.0000", "-0.8647 0.0000 5.2237"], "supercell_matrix": [[-1, 2, -1], [1, 2, 1], [2, -1, -1]], "nearest_image_Å": 12.4}, "run_times": ["r²SCAN relaxation in VASP, with core levels and a triplet's single point, 2 runs (143 to 144 atoms): 692 to 1,375 s each on 16 vCPUs (AMD EPYC, Intel Xeon).", "r²SCAN relaxation of the perfect cell in VASP, with core levels and Bader charges (144 atoms): 341 s on 16 vCPUs (AMD EPYC).", "r²SCAN single point in VASP, and its Bader charges in critic2, 3 runs (143 to 144 atoms): 205 to 274 s each on 16 vCPUs (AMD EPYC, Intel Xeon).", "r²SCAN single points without a core hole and with each, in VASP, from a semilocal warm-up, 4 runs (143 to 144 atoms): 580 to 1,427 s each on 16 vCPUs (AMD EPYC).", "HSE06 single point without a core hole, in VASP, from a semilocal warm-up, 3 runs (143 to 144 atoms): 1,096 to 1,912 s each on 16 vCPUs (AMD EPYC, Intel Xeon).", "HSE06 single point with a core hole, in VASP, from a semilocal warm-up, 7 runs (143 to 144 atoms): 1,254 to 13,566 s each on 16 vCPUs (AMD EPYC, Intel Xeon).", "PBEsol single points without a core hole and with each, in VASP, from a semilocal warm-up, 4 runs (143 to 144 atoms): 370 to 963 s each on 16 vCPUs (AMD EPYC).", "PBEsol single point without a core hole, in VASP, from a semilocal warm-up (144 atoms): 222 s on 16 vCPUs (AMD EPYC)."]}